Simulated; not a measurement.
{"formula": "Rh3In2Sb", "space_group": "Cmcm", "property": "relaxed structure and formation energy", "method": {"name": "r²SCAN", "program": "dft", "known_error": "On alloys and other crystals with few anions or none in our tests, it missed measured formation enthalpies by 0.05 eV per atom and volumes by 1.5% on average. Its competing phases and elements may have used any of our builds. Put on one zero, their energies agreed within 0.13 meV per atom in nine of ten, but about one magnetic run in fifty ended in another state."}, "notes": ["A learned potential took the relaxation's first steps, and DFT finished it. No distortion of lower symmetry was looked for, except any that an order of spins or orbitals brings, so the crystal may be unstable against one.", "The values with spin–orbit coupling rest on a further run, with no atom moved. All the others leave it out.", "The hull is built from a list of measured and predicted phases of these elements, in the same method. Most of those were relaxed by a learned potential and then loosely by DFT, which in a few left the potential's cell as it was.", "In our tests the cohesive energies of 22 transition metals missed by 0.4 eV per atom on average, and a compound carries its elements' errors in proportion.", "The states at the Fermi level are averaged over about 0.1 eV.", "A label such as Rh1 counts that element's sites, in the structure's order.", "The formation energy is relative to fcc Rh, tetragonal In and rhombohedral Sb.", "Our list of phases has no other structure of this formula, so none was compared."], "structure": {"cell": {"a": 11.653, "b": 6.75, "c": 5.839}, "sites": [["Rh", "4a", 0, 0, 0], ["Rh", "8e", 0.3513, 0, 0], ["In", "8g", 0.1755, 0.1604, 0.25], ["Sb", "4c", 0, 0.6838, 0.25]], "relaxed_in": "r²SCAN", "before_relaxation": {"source": "a calculated one from the Alexandria database", "space_group": "Cmcm", "cell": {"a": 11.733, "b": 6.83, "c": 5.878}, "sites": [["Rh", "4a", 0, 0, 0], ["Rh", "8e", 0.3518, 0, 0], ["In", "8g", 0.1756, 0.1611, 0.25], ["Sb", "4c", 0, 0.6849, 0.25]]}}, "values": {"formation_energy_eV_per_atom": -0.412, "energy_above_hull_meV_per_atom": 111, "cohesive_energy_eV_per_atom": 4.36, "band_gap_eV": 0.0, "states_at_fermi_level_per_eV_per_atom": 0.32, "unenhanced_sommerfeld_coefficient_mJ_per_K2_per_mol_of_atoms": 0.76, "density_g_per_cm3": 9.55, "volume_Å3_per_atom": 19.14, "magnetic_order": "none", "formation_energy_with_spin_orbit_eV_per_atom": -0.41, "band_gap_with_spin_orbit_eV": 0.0, "states_at_fermi_level_with_spin_orbit_per_eV_per_atom": 0.33, "dimensions_of_bonding": 3, "is_polar": false, "nearest_neighbours_Å": {"Rh–Sb": 2.58, "Rh–In": 2.74}, "neighbours": {"Rh1": "2 Sb at 2.59 Å, 4 In at 2.74 Å and 2 Rh at 2.92 Å", "Rh2": "2 Sb at 2.58 Å, 4 In at 2.74 Å and 2 Rh at 2.92 Å", "In": "6 Rh at 2.74 Å [distorted trigonal prism]", "Sb": "6 Rh (4 at 2.58 and 2 at 2.59 Å) [distorted trigonal prism]"}, "shortest_distances_of_other_pairs_Å": {"In–In": 3.61, "In–Sb": 3.72, "Sb–Sb": 3.83}, "lowest_mixture_of_other_formulas": [{"formula": "RhIn", "space_group": "Pm-3m", "share_of_atoms": 0.556, "formation_energy_eV_per_atom": -0.515, "structure_is_from": "the Materials Project"}, {"formula": "Rh4InSb3", "space_group": "Pm", "share_of_atoms": 0.444, "formation_energy_eV_per_atom": -0.535, "structure_is_by_analogy": true}], "energy_above_that_mixture_meV_per_atom": 111}, "notes_on_the_results": {"notes": ["No lower state came from starting with parallel spins."]}, "run_times": {"relaxation_and_ground_state": ["The learned potential PET-MAD, first guess at the structure, which DFT may not use (12 atoms): 16 s on 4 vCPUs (AMD EPYC).", "r²SCAN single point, 5 runs (12 atoms): from 13 s (48 k-points, spin-polarised) to 51 s (360 k-points) on 4 vCPUs (Intel Xeon), summing to 2.8 min.", "r²SCAN relaxation, 2 runs (12 atoms, 5 steps): 19 s (192 k-points) and 29 s (360 k-points) on 16 vCPUs (Intel Xeon).", "r²SCAN single point with band energies (12 atoms, 192 k-points, bands at 185 k-points): 23 s on 16 vCPUs (Intel Xeon).", "r²SCAN single point with density of states (12 atoms, 105 k-points, 840-point k-mesh for the density of states): 19 s on 16 vCPUs (Intel Xeon).", "r²SCAN+SOC single point with density of states (12 atoms, 105 k-points, 840-point k-mesh for the density of states): 1.9 min on 16 vCPUs (Intel Xeon).", "Together these used 67 vCPU-minutes."]}}